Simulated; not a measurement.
{"material": "Pnma GeSe(100) on P6₃/mmc K₃Sb(0001)", "family": "junctions of semiconductors and insulators", "design": {"substrate": "K3Sb", "film": "GeSe", "fit": 1}, "method": "One abrupt interface between two stoichiometric slabs in vacuum, at 0 K, with the film strained to the substrate. Indices are on the axes of each space group's standard setting. Each crystal was relaxed beforehand in r²SCAN+rVV10 in VASP. The learned potential PET-MAD ranked its faces and endings, and with D3 chose the arrangement, and but for magnetic metals and some other magnets set the film's thinning and inner displacements and each slab's far face, which DFT holds as they are. r²SCAN+rVV10 in our DFT code (PAW, 480 eV, dipole correction) relaxed up to 6 Å on each side of the interface, and the same atoms of each slab alone, for up to three pairs of endings. The values are those of the pair with the highest work of separation less the cost of its two cuts, which is the potential's less what the bare slabs gain in DFT. Band edges are those of the unstrained bulk crystals in HSE06, plus any spin–orbit shift from r²SCAN in VASP, lined up by the atoms' potentials in each slab's middle, and followed to the interface along any field there.", "check_against_measurements": {"summary": "The valence offsets were compared with published measurements on 103 pairs, whatever face was measured, and the conduction offsets on 40, many of them derived from measured gaps. They were 0.91 and 0.93 eV off (root mean square). Half of the valence offsets were within 0.38 eV, but 19 missed by over 1 eV, and the worst by 3.9 eV. Sorted afterwards, those with a face that is said to be made neutral by a partly filled plane, or with a warning of a field, did no better than predicting no change, and those with a gap of over 6 eV were about 1.2 eV off. The work and the dipole are unchecked. About a fifth of the library was added after this comparison: most of its magnets, ordered alloys and semimetals, every crystal of over 24 atoms, and those with Pr, Nd or a noble gas.", "properties": {"valence offset": {"bar": "missed, with a mean error in a change of 0.92 eV, against a bar of 0.35 and 1.76 for predicting no change", "least_change_taken_as_resolved": "0.95 eV"}, "conduction offset": {"bar": "missed, with a mean error in a change of 0.70 eV, against a bar of 0.35 and 1.42 for predicting no change", "least_change_taken_as_resolved": "0.95 eV"}}}, "warnings": ["Nothing tests how far the two crystals would react in time, or whether this interface could be grown. Other faces, endings or oxygen contents can give very different values."], "caution": "Some of these results are doubtful; see the notes after them.", "substrate": {"formula": "K3Sb", "space_group": "P6_3/mmc", "lattice_lengths_A": [6.03, 6.03, 10.693], "face": "(0001)", "cells_in_the_ending": 1, "outer_planes_before_relaxing": "K, KSb at 1.8 Å", "on_the_relaxed_bare_face": "each element's outermost atom lies at a depth of 0.0 Å for K and 1.7 Å for Sb", "hse06_gap_eV": 0.87, "r2scan_rvv10_gap_without_spin_orbit_coupling_eV": 0.79, "spin_orbit_coupling_included": true, "bare_ionisation_energy_eV": 2.59, "bare_electron_affinity_eV": 1.72}, "film": {"formula": "GeSe", "space_group": "Pnma", "lattice_lengths_A": [10.904, 3.785, 4.571], "face": "(100)", "cells_in_the_ending": 1, "outer_planes_before_relaxing": "GeSe, GeSe at 2.6 Å", "on_the_relaxed_bare_face": "each element's outermost atom lies at a depth of 0.0 Å for Ge and 0.2 Å for Se", "note": "The lattice lengths are the unstrained crystal's, and the bare levels the strained film's.", "hse06_gap_eV": 1.33, "r2scan_rvv10_gap_without_spin_orbit_coupling_eV": 1.04, "spin_orbit_coupling_included": true, "bare_ionisation_energy_eV": 5.01, "bare_electron_affinity_eV": 3.68}, "fit": "7 cells of GeSe(100) on 4 of K₃Sb(0001), with [011] along [11-20], in 126.0 Å² and 220 atoms; the film is strained by +4.3% and −0.3% in the plane and −0.7% along its normal", "values": {"valence_offset_eV": -0.83, "conduction_offset_eV": -0.37, "work_of_separation_J_per_m2": 0.38, "shortest_distance_across_A": 3.23, "interface_dipole_eV": 1.59, "alignment": "staggered (type II), with the lower conduction edge in GeSe and the higher valence edge in K₃Sb"}, "standard_errors": {}, "definitions": {"valence_offset_eV": "The film's valence edge less the substrate's.", "conduction_offset_eV": "The film's conduction edge less the substrate's.", "work_of_separation_J_per_m2": "The energy to part the interface into two relaxed slabs, with the film still strained.", "shortest_distance_across_A": "The shortest distance between an atom of the substrate and one of the film.", "interface_dipole_eV": "How far joining raises the film's levels against the substrate's, from where a common vacuum level puts them."}, "search": ["the learned potential PET-MAD, with D3's dispersion, relaxed 32 placings, and has a work of separation of 0.51 J/m² for this one", "K₃Sb ends, before relaxing and in one cell of its face, in K, KSb at 1.8 Å", "GeSe ends, before relaxing and in one cell of its face, in GeSe, GeSe at 2.6 Å"], "other_endings": [], "bonding": "shortest distance across 3.23 Å (Se–K, the film's atom first); contacts within 1.17 times their covalent radii and 0.7 Å of both atoms' shortest: Se–K 5.6 per nm² at 3.23–3.72 Å, Ge–K 6.4 per nm² at 3.29–3.69 Å", "structure": {"cell_A": [[6.03, 0.0, 0.0], [0.0, 20.889, 0.0], [0.0, 0.0, 67.2]], "symbols": "K K Sb K K K Sb K K K Sb K K K Sb K K K Sb K K K Sb K K K Sb K K K Sb K K K Sb K K K Sb K K K Sb K K K Sb K K K Sb K K K Sb K K K Sb K K K Sb K K K Sb K K K Sb K K K Sb K K K Sb K Ge Se Se Ge Ge Se Se Ge Ge Se Se Ge Ge Se Se Ge Ge Se Se Ge Ge Se Se Ge Ge Se Se Ge Ge Se Se Ge Ge Se Se Ge Ge Se Se Ge Ge Se Se Ge Ge Se Se Ge Ge Se Se Ge Ge Se Se Ge Ge Se Se Ge Ge Se Se Ge Ge Se Se Ge Ge Se Se Ge Ge Se Se Ge Ge Se Se Ge Ge Se Se Ge Ge Se Se Ge Ge Se Se Ge Ge Se Se Ge Ge Se Se Ge Ge Se Se Ge Ge Se Se Ge Ge Se Se Ge Ge Se Se Ge Ge Se Se Ge Ge Se Se Ge Ge Se Se Ge Ge Se Se Ge Ge Se Se Ge Ge Se Se Ge", "substrate_atoms": 80, "positions_from_the_learned_potential_A": [[0.0, 3.48, 7.55], [0.0, 20.89, 9.34], [3.02, 1.75, 9.29], [6.02, 3.48, 11.12], [3.02, 1.74, 12.9], [0.0, 0.0, 14.68], [6.03, 3.48, 14.68], [3.02, 1.74, 16.47], [6.03, 3.48, 18.24], [0.0, 0.0, 20.03], [3.02, 1.74, 20.03], [6.03, 3.48, 21.82], [3.02, 1.74, 23.59], [0.0, 0.0, 25.38], [6.03, 3.48, 25.38], [3.02, 1.74, 27.16], [6.02, 3.16, 29.08], [5.76, 0.18, 31.56], [2.86, 1.75, 30.63], [0.85, 4.07, 32.61], [3.02, 8.7, 7.55], [3.02, 5.22, 9.34], [0.01, 6.97, 9.29], [3.01, 8.7, 11.12], [6.03, 6.96, 12.9], [3.02, 5.22, 14.68], [3.02, 8.7, 14.68], [6.03, 6.96, 16.47], [3.02, 8.7, 18.24], [3.02, 5.22, 20.03], [6.03, 6.96, 20.03], [3.02, 8.7, 21.82], [6.03, 6.96, 23.59], [3.02, 5.22, 25.38], [3.02, 8.7, 25.38], [6.03, 6.96, 27.16], [3.11, 8.97, 29.17], [3.21, 5.18, 29.91], [0.23, 6.96, 30.58], [3.46, 7.62, 32.64], [0.0, 13.93, 7.55], [0.0, 10.44, 9.34], [3.02, 12.19, 9.29], [6.02, 13.92, 11.12], [3.02, 12.19, 12.9], [0.0, 10.44, 14.68], [6.03, 13.93, 14.68], [3.02, 12.19, 16.47], [6.03, 13.93, 18.24], [0.0, 10.44, 20.03], [3.02, 12.19, 20.03], [6.03, 13.93, 21.82], [3.02, 12.19, 23.59], [0.0, 10.44, 25.38], [6.03, 13.93, 25.38], [3.02, 12.19, 27.16], [6.02, 13.74, 29.07], [0.25, 10.41, 31.85], [3.13, 12.2, 30.66], [5.46, 14.23, 32.65], [3.02, 19.15, 7.55], [3.02, 15.66, 9.34], [0.01, 17.41, 9.29], [3.01, 19.14, 11.12], [6.03, 17.41, 12.9], [3.02, 15.67, 14.68], [3.02, 19.15, 14.68], [6.03, 17.41, 16.47], [3.02, 19.15, 18.24], [3.02, 15.67, 20.03], [6.03, 17.41, 20.03], [3.02, 19.15, 21.82], [6.03, 17.41, 23.59], [3.02, 15.67, 25.38], [3.02, 19.15, 25.38], [6.03, 17.41, 27.16], [2.93, 19.28, 29.04], [2.77, 15.72, 30.84], [5.8, 17.51, 30.7], [2.57, 19.18, 32.57], [2.45, 5.94, 59.65], [2.44, 3.34, 59.44], [2.02, 6.32, 57.2], [5.48, 5.92, 56.99], [3.39, 5.16, 54.19], [0.84, 4.75, 53.91], [0.41, 7.74, 51.71], [0.38, 5.16, 51.44], [2.49, 5.92, 48.77], [2.45, 3.35, 48.5], [2.02, 6.33, 46.3], [5.5, 5.92, 46.02], [3.39, 5.16, 43.36], [0.84, 4.75, 43.09], [0.41, 7.74, 40.88], [0.38, 5.16, 40.61], [2.33, 5.95, 37.86], [2.38, 3.37, 37.59], [1.79, 6.43, 35.35], [5.29, 6.0, 35.19], [5.04, 8.93, 59.65], [5.02, 6.33, 59.44], [4.6, 9.3, 57.2], [2.04, 8.91, 56.99], [5.97, 8.14, 54.19], [3.42, 7.74, 53.91], [2.99, 10.72, 51.71], [2.96, 8.15, 51.44], [5.07, 8.91, 48.77], [5.04, 6.33, 48.5], [4.61, 9.32, 46.3], [2.05, 8.9, 46.02], [5.97, 8.14, 43.36], [3.42, 7.74, 43.09], [2.99, 10.72, 40.88], [2.96, 8.15, 40.61], [4.88, 8.98, 37.83], [4.87, 6.39, 37.6], [4.39, 9.45, 35.3], [1.78, 9.07, 35.21], [4.18, 14.89, 59.65], [4.16, 12.3, 59.44], [3.74, 15.27, 57.2], [1.18, 14.88, 56.99], [5.11, 14.11, 54.19], [2.56, 13.71, 53.91], [2.13, 16.69, 51.71], [2.1, 14.12, 51.44], [4.21, 14.87, 48.77], [4.18, 12.3, 48.5], [3.75, 15.29, 46.3], [1.19, 14.87, 46.02], [5.11, 14.11, 43.36], [2.56, 13.71, 43.09], [2.13, 16.69, 40.88], [2.1, 14.12, 40.61], [4.31, 14.88, 37.95], [4.16, 12.32, 37.64], [3.86, 15.32, 35.4], [1.31, 14.97, 35.25], [1.59, 11.91, 59.65], [1.58, 9.31, 59.44], [1.16, 12.29, 57.2], [4.62, 11.89, 56.99], [2.53, 11.13, 54.19], [6.01, 10.72, 53.91], [5.57, 13.71, 51.71], [5.54, 11.13, 51.44], [1.62, 11.89, 48.77], [1.59, 9.32, 48.5], [1.16, 12.3, 46.3], [4.64, 11.89, 46.02], [2.53, 11.13, 43.36], [6.01, 10.72, 43.09], [5.57, 13.71, 40.88], [5.54, 11.13, 40.61], [1.54, 11.97, 37.85], [1.43, 9.37, 37.62], [1.15, 12.36, 35.34], [4.5, 12.03, 35.19], [3.31, 20.86, 59.65], [3.3, 18.27, 59.44], [2.88, 0.35, 57.2], [0.31, 20.84, 56.99], [4.25, 20.08, 54.19], [1.7, 19.67, 53.91], [1.27, 1.77, 51.71], [1.24, 20.08, 51.44], [3.35, 20.84, 48.77], [3.31, 18.27, 48.5], [2.89, 0.36, 46.3], [0.33, 20.84, 46.02], [4.25, 20.08, 43.36], [1.7, 19.67, 43.09], [1.27, 1.77, 40.88], [1.24, 20.08, 40.61], [3.39, 20.86, 37.88], [3.46, 18.29, 37.64], [2.91, 0.39, 35.36], [0.37, 20.87, 35.19], [0.73, 17.88, 59.65], [0.72, 15.28, 59.44], [0.29, 18.26, 57.2], [3.76, 17.86, 56.99], [1.67, 17.1, 54.19], [5.15, 16.69, 53.91], [4.71, 19.68, 51.71], [4.68, 17.1, 51.44], [0.76, 17.86, 48.77], [0.73, 15.28, 48.5], [0.3, 18.27, 46.3], [3.78, 17.86, 46.02], [1.67, 17.1, 43.36], [5.15, 16.69, 43.09], [4.71, 19.68, 40.88], [4.68, 17.1, 40.61], [0.9, 17.91, 37.92], [0.86, 15.3, 37.65], [0.45, 18.28, 35.4], [3.95, 17.88, 35.24], [5.9, 2.96, 59.65], [5.88, 0.36, 59.44], [5.46, 3.33, 57.2], [2.9, 2.94, 56.99], [0.81, 2.18, 54.19], [4.29, 1.77, 53.91], [3.85, 4.75, 51.71], [3.82, 2.18, 51.44], [5.93, 2.94, 48.77], [5.9, 0.36, 48.5], [5.47, 3.35, 46.3], [2.92, 2.94, 46.02], [0.81, 2.18, 43.36], [4.29, 1.77, 43.09], [3.85, 4.75, 40.88], [3.82, 2.18, 40.61], [5.89, 2.96, 37.91], [5.93, 0.39, 37.59], [5.32, 3.41, 35.39], [2.83, 2.96, 35.16]], "relaxed_positions_A": [[0.0, 3.48, 7.55], [0.0, 20.89, 9.34], [3.02, 1.75, 9.29], [6.02, 3.48, 11.12], [3.02, 1.74, 12.9], [0.0, 0.0, 14.68], [6.03, 3.48, 14.68], [3.02, 1.74, 16.47], [6.03, 3.48, 18.24], [0.0, 0.0, 20.03], [3.02, 1.74, 20.03], [6.03, 3.48, 21.82], [3.02, 1.74, 23.59], [0.0, 0.0, 25.38], [6.03, 3.48, 25.38], [3.02, 1.74, 27.16], [6.01, 3.15, 29.0], [5.74, 0.2, 31.53], [2.82, 1.77, 30.67], [0.78, 4.03, 32.55], [3.02, 8.7, 7.55], [3.02, 5.22, 9.34], [0.01, 6.97, 9.29], [3.01, 8.7, 11.12], [6.03, 6.96, 12.9], [3.02, 5.22, 14.68], [3.02, 8.7, 14.68], [6.03, 6.96, 16.47], [3.02, 8.7, 18.24], [3.02, 5.22, 20.03], [6.03, 6.96, 20.03], [3.02, 8.7, 21.82], [6.03, 6.96, 23.59], [3.02, 5.22, 25.38], [3.02, 8.7, 25.38], [6.03, 6.96, 27.16], [3.08, 9.01, 29.12], [3.22, 5.19, 29.89], [0.25, 6.97, 30.65], [3.41, 7.63, 32.59], [0.0, 13.93, 7.55], [0.0, 10.44, 9.34], [3.02, 12.19, 9.29], [6.02, 13.92, 11.12], [3.02, 12.19, 12.9], [0.0, 10.44, 14.68], [6.03, 13.93, 14.68], [3.02, 12.19, 16.47], [6.03, 13.93, 18.24], [0.0, 10.44, 20.03], [3.02, 12.19, 20.03], [6.03, 13.93, 21.82], [3.02, 12.19, 23.59], [0.0, 10.44, 25.38], [6.03, 13.93, 25.38], [3.02, 12.19, 27.16], [6.0, 13.7, 29.02], [0.2, 10.43, 31.86], [3.09, 12.27, 30.79], [5.51, 14.27, 32.57], [3.02, 19.15, 7.55], [3.02, 15.66, 9.34], [0.01, 17.41, 9.29], [3.01, 19.14, 11.12], [6.03, 17.41, 12.9], [3.02, 15.67, 14.68], [3.02, 19.15, 14.68], [6.03, 17.41, 16.47], [3.02, 19.15, 18.24], [3.02, 15.67, 20.03], [6.03, 17.41, 20.03], [3.02, 19.15, 21.82], [6.03, 17.41, 23.59], [3.02, 15.67, 25.38], [3.02, 19.15, 25.38], [6.03, 17.41, 27.16], [2.93, 19.31, 28.99], [2.73, 15.78, 30.83], [5.74, 17.57, 30.79], [2.55, 19.22, 32.52], [2.45, 5.95, 59.56], [2.44, 3.35, 59.36], [2.02, 6.33, 57.11], [5.48, 5.93, 56.9], [3.39, 5.17, 54.1], [0.84, 4.76, 53.83], [0.41, 7.75, 51.62], [0.38, 5.17, 51.35], [2.49, 5.93, 48.69], [2.45, 3.36, 48.41], [2.03, 6.34, 46.21], [5.5, 5.93, 45.94], [3.39, 5.17, 43.27], [0.84, 4.76, 43.0], [0.41, 7.75, 40.8], [0.38, 5.17, 40.53], [2.34, 5.93, 37.81], [2.4, 3.36, 37.55], [1.81, 6.4, 35.31], [5.31, 6.0, 35.14], [5.04, 8.93, 59.56], [5.02, 6.34, 59.36], [4.6, 9.31, 57.11], [2.04, 8.92, 56.9], [5.98, 8.15, 54.1], [3.43, 7.75, 53.83], [2.99, 10.73, 51.62], [2.96, 8.16, 51.35], [5.07, 8.92, 48.69], [5.04, 6.34, 48.41], [4.61, 9.33, 46.21], [2.06, 8.91, 45.94], [5.98, 8.15, 43.27], [3.43, 7.75, 43.0], [2.99, 10.73, 40.8], [2.96, 8.16, 40.53], [4.9, 8.97, 37.8], [4.89, 6.39, 37.59], [4.4, 9.4, 35.27], [1.78, 9.05, 35.18], [4.18, 14.9, 59.56], [4.16, 12.31, 59.36], [3.74, 15.28, 57.11], [1.18, 14.89, 56.9], [5.11, 14.12, 54.1], [2.56, 13.72, 53.83], [2.13, 16.7, 51.62], [2.1, 14.12, 51.35], [4.21, 14.88, 48.69], [4.18, 12.31, 48.41], [3.75, 15.3, 46.21], [1.19, 14.88, 45.94], [5.11, 14.12, 43.27], [2.56, 13.72, 43.0], [2.13, 16.7, 40.8], [2.1, 14.12, 40.53], [4.34, 14.87, 37.89], [4.15, 12.3, 37.6], [3.92, 15.28, 35.36], [1.37, 14.94, 35.18], [1.59, 11.92, 59.56], [1.58, 9.32, 59.36], [1.16, 12.3, 57.11], [4.62, 11.9, 56.9], [2.53, 11.14, 54.1], [6.01, 10.73, 53.83], [5.58, 13.72, 51.62], [5.55, 11.14, 51.35], [1.63, 11.9, 48.69], [1.59, 9.32, 48.41], [1.16, 12.31, 46.21], [4.64, 11.9, 45.94], [2.53, 11.14, 43.27], [6.01, 10.73, 43.0], [5.58, 13.72, 40.8], [5.55, 11.14, 40.53], [1.55, 11.98, 37.77], [1.44, 9.36, 37.6], [1.18, 12.34, 35.25], [4.48, 11.99, 35.1], [3.32, 20.87, 59.56], [3.3, 18.28, 59.36], [2.88, 0.36, 57.11], [0.32, 20.85, 56.9], [4.25, 20.09, 54.1], [1.7, 19.68, 53.83], [1.27, 1.78, 51.62], [1.24, 20.09, 51.35], [3.35, 20.85, 48.69], [3.32, 18.28, 48.41], [2.89, 0.37, 46.21], [0.33, 20.85, 45.94], [4.25, 20.09, 43.27], [1.7, 19.68, 43.0], [1.27, 1.78, 40.8], [1.24, 20.09, 40.53], [3.4, 20.84, 37.83], [3.47, 18.27, 37.59], [2.92, 0.36, 35.32], [0.37, 20.86, 35.15], [0.73, 17.89, 59.56], [0.72, 15.29, 59.36], [0.3, 18.26, 57.11], [3.76, 17.87, 56.9], [1.67, 17.11, 54.1], [5.15, 16.7, 53.83], [4.72, 19.68, 51.62], [4.68, 17.11, 51.35], [0.76, 17.87, 48.69], [0.73, 15.29, 48.41], [0.3, 18.28, 46.21], [3.78, 17.87, 45.94], [1.67, 17.11, 43.27], [5.15, 16.7, 43.0], [4.72, 19.68, 40.8], [4.68, 17.11, 40.53], [0.93, 17.88, 37.87], [0.89, 15.28, 37.62], [0.48, 18.27, 35.35], [4.0, 17.84, 35.14], [5.9, 2.97, 59.56], [5.89, 0.37, 59.36], [5.46, 3.34, 57.11], [2.9, 2.95, 56.9], [0.81, 2.19, 54.1], [4.29, 1.78, 53.83], [3.85, 4.76, 51.62], [3.82, 2.19, 51.35], [5.93, 2.95, 48.69], [5.9, 0.37, 48.41], [5.47, 3.36, 46.21], [2.92, 2.95, 45.94], [0.81, 2.19, 43.27], [4.29, 1.78, 43.0], [3.85, 4.76, 40.8], [3.82, 2.19, 40.53], [5.93, 2.96, 37.87], [5.95, 0.38, 37.58], [5.38, 3.38, 35.37], [2.88, 2.92, 35.06]], "largest_force_eV_per_A": 0.027}, "notes_on_the_results": {"warnings": ["The calculated cell of GeSe differs in shape from its measured one by over 5%, so the fit and the strains may not be the real crystal's."]}, "run_times": ["structure search with the learned potential PET-MAD and D3 (220 atoms): 330 s on 16 vCPUs (Intel Xeon).", "r²SCAN+rVV10 potentials and edges of a bulk crystal in our DFT code, 2 runs (8 atoms): 6 to 7 s each on 16 vCPUs (AMD EPYC).", "HSE06 band edges of a bulk crystal in our DFT code, 2 runs (8 atoms): 10 to 23 s each on 16 vCPUs (AMD EPYC, Intel Xeon).", "r²SCAN+rVV10 relaxation of a slab in our DFT code (220 atoms): 3,312 s on 60 vCPUs (Intel Xeon).", "r²SCAN+rVV10 single point of a slab in our DFT code (220 atoms): 1,113 s on 60 vCPUs (Intel Xeon).", "r²SCAN+rVV10 relaxation of a slab in our DFT code, 2 runs (80 to 140 atoms): 54 to 635 s each on 16 vCPUs (AMD EPYC, Intel Xeon).", "r²SCAN+rVV10 single point of a slab in our DFT code, 2 runs (80 to 140 atoms): 45 to 370 s each on 16 vCPUs (AMD EPYC, Intel Xeon)."]}